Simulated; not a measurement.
{"series": "elimination from an adsorbed fragment, as the site's atoms change (reaction: AsH₂* + H* → AsH* + H₂(g); crystal: Si; face: (110); cover of the other sites: H; site: two bonded surface atoms)", "what_changes": "the site's atoms", "about": "These values are gathered from the members' own records, and the series may have further members that aren't given here. A pair of members is compared in the methods that have both. The methods disagree on it if two put it in opposite orders, each by more than any stated margin, and it's otherwise too close to tell if one is within that margin. Signs are counted likewise. A percentage is null where the mean size is within the margin. Agreement between methods doesn't show that they're right.", "quantities": [{"quantity": "the barrier from the lowest earlier minimum on the surface to the saddle, in eV", "methods_and_checks": ["Plane-wave PAW DFT on slabs in VASP 6.6.1, with no zero-point terms. A learned potential proposed the structures, r²SCAN+rVV10 converged them, and any other method is a single point on those. This sort of step hasn't been checked against measurements. Where 17 of our saddles' energies from the gas were set against experiments, mostly for small molecules on silicon and metals, r²SCAN+rVV10 was off by 0.38 eV on average (70% of their mean size), and too low in 16. On the same structures the error was 0.30 eV (55%) in rev-vdW-DF2, 0.28 eV (51%) in RPBE. These checks, and any counts of repeated searches, are from calculations in our DFT code, another code. On our DFT code's structures for 81 cases, VASP's barriers and energies differed from that code's by a mean 0.016 eV in r²SCAN+rVV10 (1.4% of their mean size), by 0.009 eV or less in HSE06-D3(BJ) and RPBE (under 1%), and by 0.031 eV in rev-vdW-DF2 (3%). In the 38 quickest of 64 cases that were repeated whole, r²SCAN+rVV10's values differed by a median 0.013 eV (1%). But three of those searches ended with another path or site, and had values up to fourfold, or 1.5 eV, apart. RPBE has no dispersion term, so can put a state that dispersion binds, as it does a large adsorbed molecule, far too high. The methods' agreement is therefore also counted without it."], "members": [{"member": "at two bonded surface atoms (Ge–AsH₂ and Ge–H)", "note": "Its own record lists a doubt.", "r²SCAN+rVV10": 1.76, "HSE06-D3(BJ)": 1.85, "rev-vdW-DF2": 1.56, "RPBE": 1.6}, {"member": "at two bonded surface atoms (Si–AsH₂ and Si–H)", "note": "Its own record lists a doubt.", "r²SCAN+rVV10": 2.06, "HSE06-D3(BJ)": 2.11, "rev-vdW-DF2": 1.9, "RPBE": 1.94}], "agreement": {"margin": 0.03, "all methods but RPBE": {"on_each_member's_sign": {"agree": 2, "disagree": 0}, "on_each_pair's_order": {"agree": 1, "disagree": 0}}, "all methods": {"on_each_member's_sign": {"agree": 2, "disagree": 0}, "on_each_pair's_order": {"agree": 1, "disagree": 0}}, "HSE06-D3(BJ) against r²SCAN+rVV10": {"on_each_member's_sign": {"agree": 2, "disagree": 0}, "on_each_pair's_order": {"agree": 1, "disagree": 0}, "mean_difference": 0.07, "mean_absolute_difference_as_percent_of_the_mean_size": 3.7, "mean_absolute_difference_in_changes_between_members_as_percent_of_their_mean_size": 13.3}, "rev-vdW-DF2 against r²SCAN+rVV10": {"on_each_member's_sign": {"agree": 2, "disagree": 0}, "on_each_pair's_order": {"agree": 1, "disagree": 0}, "mean_difference": -0.18, "mean_absolute_difference_as_percent_of_the_mean_size": 9.4, "mean_absolute_difference_in_changes_between_members_as_percent_of_their_mean_size": 13.3}, "RPBE against r²SCAN+rVV10": {"on_each_member's_sign": {"agree": 2, "disagree": 0}, "on_each_pair's_order": {"agree": 1, "disagree": 0}, "mean_difference": -0.14, "mean_absolute_difference_as_percent_of_the_mean_size": 7.3, "mean_absolute_difference_in_changes_between_members_as_percent_of_their_mean_size": 13.3}}}, {"quantity": "the largest rise on the whole way from the reactants to the products, any desorption included, in eV", "methods_and_checks": ["Plane-wave PAW DFT on slabs in VASP 6.6.1, with no zero-point terms. A learned potential proposed the structures, r²SCAN+rVV10 converged them, and any other method is a single point on those. This sort of step hasn't been checked against measurements. Where 17 of our saddles' energies from the gas were set against experiments, mostly for small molecules on silicon and metals, r²SCAN+rVV10 was off by 0.38 eV on average (70% of their mean size), and too low in 16. On the same structures the error was 0.30 eV (55%) in rev-vdW-DF2, 0.28 eV (51%) in RPBE. These checks, and any counts of repeated searches, are from calculations in our DFT code, another code. On our DFT code's structures for 81 cases, VASP's barriers and energies differed from that code's by a mean 0.016 eV in r²SCAN+rVV10 (1.4% of their mean size), by 0.009 eV or less in HSE06-D3(BJ) and RPBE (under 1%), and by 0.031 eV in rev-vdW-DF2 (3%). In the 38 quickest of 64 cases that were repeated whole, r²SCAN+rVV10's values differed by a median 0.013 eV (1%). But three of those searches ended with another path or site, and had values up to fourfold, or 1.5 eV, apart. RPBE has no dispersion term, so can put a state that dispersion binds, as it does a large adsorbed molecule, far too high. The methods' agreement is therefore also counted without it."], "members": [{"member": "at two bonded surface atoms (Ge–AsH₂ and Ge–H)", "note": "Its own record lists a doubt.", "r²SCAN+rVV10": 1.76, "HSE06-D3(BJ)": 1.85, "rev-vdW-DF2": 1.7, "RPBE": 1.6}, {"member": "at two bonded surface atoms (Si–AsH₂ and Si–H)", "note": "Its own record lists a doubt.", "r²SCAN+rVV10": 2.06, "HSE06-D3(BJ)": 2.11, "rev-vdW-DF2": 2.01, "RPBE": 1.94}], "agreement": {"margin": 0.03, "all methods but RPBE": {"on_each_member's_sign": {"agree": 2, "disagree": 0}, "on_each_pair's_order": {"agree": 1, "disagree": 0}}, "all methods": {"on_each_member's_sign": {"agree": 2, "disagree": 0}, "on_each_pair's_order": {"agree": 1, "disagree": 0}}, "HSE06-D3(BJ) against r²SCAN+rVV10": {"on_each_member's_sign": {"agree": 2, "disagree": 0}, "on_each_pair's_order": {"agree": 1, "disagree": 0}, "mean_difference": 0.07, "mean_absolute_difference_as_percent_of_the_mean_size": 3.7, "mean_absolute_difference_in_changes_between_members_as_percent_of_their_mean_size": 13.3}, "rev-vdW-DF2 against r²SCAN+rVV10": {"on_each_member's_sign": {"agree": 2, "disagree": 0}, "on_each_pair's_order": {"agree": 1, "disagree": 0}, "mean_difference": -0.055, "mean_absolute_difference_as_percent_of_the_mean_size": 2.9, "mean_absolute_difference_in_changes_between_members_as_percent_of_their_mean_size": 3.3}, "RPBE against r²SCAN+rVV10": {"on_each_member's_sign": {"agree": 2, "disagree": 0}, "on_each_pair's_order": {"agree": 1, "disagree": 0}, "mean_difference": -0.14, "mean_absolute_difference_as_percent_of_the_mean_size": 7.3, "mean_absolute_difference_in_changes_between_members_as_percent_of_their_mean_size": 13.3}}}, {"quantity": "the reaction energy, in eV", "methods_and_checks": ["Plane-wave PAW DFT on slabs in VASP 6.6.1, with no zero-point terms. A learned potential proposed the structures, r²SCAN+rVV10 converged them, and any other method is a single point on those. This sort of step hasn't been checked against measurements. Where 17 of our saddles' energies from the gas were set against experiments, mostly for small molecules on silicon and metals, r²SCAN+rVV10 was off by 0.38 eV on average (70% of their mean size), and too low in 16. On the same structures the error was 0.30 eV (55%) in rev-vdW-DF2, 0.28 eV (51%) in RPBE. These checks, and any counts of repeated searches, are from calculations in our DFT code, another code. On our DFT code's structures for 81 cases, VASP's barriers and energies differed from that code's by a mean 0.016 eV in r²SCAN+rVV10 (1.4% of their mean size), by 0.009 eV or less in HSE06-D3(BJ) and RPBE (under 1%), and by 0.031 eV in rev-vdW-DF2 (3%). In the 38 quickest of 64 cases that were repeated whole, r²SCAN+rVV10's values differed by a median 0.013 eV (1%). But three of those searches ended with another path or site, and had values up to fourfold, or 1.5 eV, apart. RPBE has no dispersion term, so can put a state that dispersion binds, as it does a large adsorbed molecule, far too high. The methods' agreement is therefore also counted without it."], "members": [{"member": "at two bonded surface atoms (Ge–AsH₂ and Ge–H)", "note": "Its own record lists a doubt.", "r²SCAN+rVV10": 1.28, "HSE06-D3(BJ)": 1.39, "rev-vdW-DF2": 1.16, "RPBE": 1.03}, {"member": "at two bonded surface atoms (Si–AsH₂ and Si–H)", "note": "Its own record lists a doubt.", "r²SCAN+rVV10": 1.36, "HSE06-D3(BJ)": 1.44, "rev-vdW-DF2": 1.26, "RPBE": 1.1}], "agreement": {"margin": 0.03, "all methods but RPBE": {"on_each_member's_sign": {"agree": 2, "disagree": 0}, "on_each_pair's_order": {"agree": 1, "disagree": 0}}, "all methods": {"on_each_member's_sign": {"agree": 2, "disagree": 0}, "on_each_pair's_order": {"agree": 1, "disagree": 0}}, "HSE06-D3(BJ) against r²SCAN+rVV10": {"on_each_member's_sign": {"agree": 2, "disagree": 0}, "on_each_pair's_order": {"agree": 1, "disagree": 0}, "mean_difference": 0.095, "mean_absolute_difference_as_percent_of_the_mean_size": 7.2, "mean_absolute_difference_in_changes_between_members_as_percent_of_their_mean_size": 37.5}, "rev-vdW-DF2 against r²SCAN+rVV10": {"on_each_member's_sign": {"agree": 2, "disagree": 0}, "on_each_pair's_order": {"agree": 1, "disagree": 0}, "mean_difference": -0.11, "mean_absolute_difference_as_percent_of_the_mean_size": 8.3, "mean_absolute_difference_in_changes_between_members_as_percent_of_their_mean_size": 25.0}, "RPBE against r²SCAN+rVV10": {"on_each_member's_sign": {"agree": 2, "disagree": 0}, "on_each_pair's_order": {"agree": 1, "disagree": 0}, "mean_difference": -0.255, "mean_absolute_difference_as_percent_of_the_mean_size": 19.3, "mean_absolute_difference_in_changes_between_members_as_percent_of_their_mean_size": 12.5}}}]}